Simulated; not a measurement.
{"formula": "BaAu2GeTe4", "space_group": "I222", "property": "Seebeck coefficient against doping and temperature", "of": {"carriers": "electrons"}, "method": {"name": "Boltzmann equation at a constant relaxation time, on r²SCAN's bands with spin–orbit coupling and without rVV10", "program": "The DFT code and BoltzTraP2 26.3.1", "known_error": "In our tests on six undoped semimetals at 300 K, it had the wrong sign in four, and missed the measured coefficients by 9 to 177 μV/K. In later tests with the DFT code on ScAs and WSi₂, whose bands overlap by over 1 eV, it had the right signs, and missed their small coefficients by up to 7 μV/K. Our only test on a doped crystal whose bands overlap by over 0.1 eV in r²SCAN was Cu₃SbSe₄, which is really a semiconductor, and there it missed measured coefficients by up to 340 μV/K."}, "notes": ["BoltzTraP2 interpolated the bands from 234 k-points that symmetry leaves distinct, and misses further points near the edges by about 1 meV.", "Each mass is that of one parabolic band with as many electrons and the same conductivity or Seebeck coefficient. Those are of the electrons alone, and count the undoped crystal's own among them.", "The values without an axis are for grains of all orientations side by side.", "While one sign of carrier conducts, the coefficient depends on how the relaxation time changes with energy, and not on its length. The second set of values has scattering in proportion to the density of states, which in doped crystals missed measurements by more, nearly always falling short, and sometimes had the wrong sign. Among undoped semimetals it had the measured sign in CoSi, NbP, NbAs, TaAs and ScAs, but on r²SCAN's bands not in Fe₂VAl.", "Doping only moves the Fermi level in the static crystal's bands, which is crude at 10²¹ per cm³. Phonon drag and polarons are left out, and whether the crystal can be so doped or so heated isn't calculated."], "caution": "Some of these results are doubtful; see the notes after them.", "values": {"net_doping_per_cm3": [1e+18, 1e+19, 1e+20, 1e+21], "seebeck_coefficient_microvolt_per_K": {"300 K": [3, -16, -58, -35], "600 K": [7, -5, -73, -53], "900 K": [5, -3, -65, -64]}, "seebeck_coefficient_with_scattering_by_density_of_states_microvolt_per_K": {"300 K": [-15, -31, -52, 23], "600 K": [-26, -34, -60, 40], "900 K": [-22, -26, -47, 40]}, "seebeck_coefficient_by_axis_microvolt_per_K": {"a": {"300 K": [-30, -47, -66, -42], "600 K": [-61, -69, -93, -60], "900 K": [-66, -73, -104, -69]}, "b": {"300 K": [39, 23, -47, -34], "600 K": [64, 54, -42, -53], "900 K": [66, 59, -15, -66]}, "c": {"300 K": [-19, -40, -59, -27], "600 K": [-13, -25, -79, -43], "900 K": [-13, -21, -74, -56]}}, "conductivity_over_relaxation_time_1e18_per_ohm_m_s": {"300 K": [3.1, 3.1, 6.7, 39], "600 K": [5.3, 5.3, 7.4, 37], "900 K": [7.6, 7.6, 8.8, 35]}, "conductivity_over_relaxation_time_by_axis_1e18_per_ohm_m_s": {"a": {"300 K": [2.5, 2.6, 7.0, 49], "600 K": [4.2, 4.3, 7.6, 46], "900 K": [6.0, 6.2, 8.7, 42]}, "b": {"300 K": [4.0, 3.9, 5.8, 31], "600 K": [6.6, 6.4, 6.8, 30], "900 K": [9.3, 9.1, 8.7, 29]}, "c": {"300 K": [2.7, 2.8, 7.2, 37], "600 K": [5.0, 5.1, 7.8, 36], "900 K": [7.3, 7.4, 9.1, 34]}}, "undoped_seebeck_coefficient_microvolt_per_K": {"300 K": 5, "600 K": 8, "900 K": 6}, "undoped_seebeck_coefficient_with_scattering_by_density_of_states_microvolt_per_K": {"300 K": -14, "600 K": -25, "900 K": -22}, "undoped_seebeck_coefficient_by_axis_microvolt_per_K": {"a": {"300 K": -29, "600 K": -60, "900 K": -66}, "b": {"300 K": 41, "600 K": 66, "900 K": 67}, "c": {"300 K": -16, "600 K": -11, "900 K": -12}}, "undoped_conductivity_over_relaxation_time_1e18_per_ohm_m_s": {"300 K": 3.1, "600 K": 5.3, "900 K": 7.6}, "undoped_conductivity_over_relaxation_time_by_axis_1e18_per_ohm_m_s": {"a": {"300 K": 2.5, "600 K": 4.1, "900 K": 6.0}, "b": {"300 K": 4.0, "600 K": 6.6, "900 K": 9.3}, "c": {"300 K": 2.7, "600 K": 5.0, "900 K": 7.3}}, "undoped_carriers_of_each_sign_per_cm3": {"300 K": 2e+19, "600 K": 4e+19, "900 K": 6.3e+19}, "fermi_level_above_the_conduction_band_bottom_eV": {"300 K": [0.05, 0.06, 0.15, 0.57], "600 K": [0.05, 0.06, 0.15, 0.55], "900 K": [0.06, 0.07, 0.14, 0.53]}, "conductivity_mass_in_electron_masses": {"300 K": [0.38, 0.39, 0.43, 0.72], "600 K": [0.43, 0.43, 0.45, 0.76], "900 K": [0.46, 0.46, 0.48, 0.81]}, "seebeck_mass_in_electron_masses": {"300 K": [0.52, 0.53, 0.46, 1.2], "600 K": [0.48, 0.48, 0.44, 0.89], "900 K": [0.46, 0.46, 0.45, 0.73]}, "highest_power_factor_over_relaxation_time_1e10_W_per_m_K2_s": {"300 K": 4.8, "600 K": 10, "900 K": 14}, "doping_at_that_power_factor_per_cm3": {"300 K": 1e+21, "600 K": 1e+21, "900 K": 9e+20}, "seebeck_coefficient_at_that_power_factor_microvolt_per_K": {"300 K": -35, "600 K": -53, "900 K": -68}, "overlap_of_these_bands_eV": 0.1}, "structure": {"cell": {"a": 7.24, "b": 8.276, "c": 8.766}, "sites": [["Ba", "2a", 0, 0, 0], ["Au", "4j", 0, 0.5, 0.167], ["Ge", "2c", 0, 0, 0.5], ["Te", "8k", 0.2067, 0.1847, 0.6704]], "relaxed_in": "r²SCAN+rVV10", "starting_structure": "a calculated one from the Alexandria database"}, "ground_state": {"method": "r²SCAN+rVV10", "program": "dft", "energy_above_hull_meV_per_atom": 44, "magnetic_order": "none"}, "notes_on_the_results": {"notes": ["The undoped crystal's own electrons and holes change the coefficient by 10 μV/K or more up to 10¹⁹ per cm³ at 300 K, up to 10²⁰ at 600 K and up to 10²⁰ at 900 K, and the second set's often at heavier doping and lower temperature too. Those values, of which some even have their sign reversed, hang on the overlap, and on giving electrons and holes the same relaxation time. r²SCAN can close a real gap. HSE06 gives these bands a gap of 0.11 eV.", "The bands have an overlap of 0.10 eV, against an overlap of 0.10 eV without spin–orbit coupling. A narrow gap or an overlap can change much with the method, and these results with it.", "Within 0.3 eV of their bottom, the conduction bands have minima at a point near k = (0, 0.89, 0) (2 valleys, in one spin–orbit branch) and at a point near k = (0.01, 0.87, 0) (2 valleys, in one spin–orbit branch, 0.04 eV higher). Here k is in the reciprocal axes of the conventional cell. Valleys with a barrier of under 15 meV between them count as one. Where the coupling parts the spins, a valley that is named for a point may lie beside it.", "If the real crystal has a gap, even HSE06 may leave it too narrow or closed, since the structure was relaxed without one, which can move the bonds that set it.", "The undoped values hang on the overlap, and the coefficient above all on the assumption that electrons and holes have the same relaxation time. At 300, 600 and 900 K the two sets disagree even in its sign, so the bands alone don't settle it.", "The highest power factor is sought among the dopings of 10¹⁷ to 10²¹ per cm³ that give the coefficient the carriers' own sign, and leave the Fermi level within 0.5 eV of the overlap. At 300 and 600 K it is still rising at one of those limits. At 300, 600 and 900 K its coefficient is under 100 μV/K in size, so the carriers' own conduction of heat would leave a poor thermoelectric.", "The remaining notes are on the crystal's structure and ground state.", "The ground state's bands, in r²SCAN+rVV10, touch or overlap only slightly, and that functional can close a real gap."]}, "run_times": {"this_property": ["r²SCAN single point, 3 runs (8 atoms): from 10 s (45 k-points) to 28 s (7×7×7 k-mesh) on 4 vCPUs (AMD EPYC), summing to 52 s.", "r²SCAN single point with band energies, 2 runs (8 atoms, 192 k-points): 18 s (bands at 136 k-points) and 37 s (bands at 478 k-points) on 16 vCPUs (AMD EPYC).", "r²SCAN single point with band energies, 2 runs (8 atoms, 192 k-points, bands at 22 k-points): 25 to 26 s each on 4 vCPUs (AMD EPYC).", "r²SCAN+SOC single point with band energies, 4 runs (8 atoms, 6×6×6 k-mesh): from 41 s (bands at 30 k-points) to 69 s (bands at 96 k-points) on 16 vCPUs (AMD EPYC), summing to 3.5 min.", "BoltzTraP2, band interpolation and Boltzmann transport (8 atoms, 6 bands, 234 irreducible k-points): 8 s on 4 vCPUs (AMD EPYC).", "BoltzTraP2, band interpolation and search for valleys (8 atoms, 6 bands, 234 irreducible k-points): 7 s on 4 vCPUs (AMD EPYC).", "Together these used 78 vCPU-minutes."]}}